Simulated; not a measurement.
{"formula": "Ca8Sb5Te", "space_group": "I-4", "property": "plasma frequency and Fermi velocity", "method": {"name": "r²SCAN+rVV10", "program": "The DFT code and BoltzTraP2 26.3.1", "known_error": "In our tests on 28 metals, its plasma frequencies missed the measured ones by 13% in the median and were mostly too high, most of all in the magnets Fe and FeSn, at 1.7 and 2.6 times the measured."}, "notes": ["BoltzTraP2 interpolated the bands from 75 irreducible k-points. The sums over the Fermi surface are at 300 K, without spin–orbit coupling. The plasma frequency is Drude's, unscreened. All electrons are taken to have one mean free path λ, which isn't calculated. Correlations that make electrons heavier are left out."], "values": {"plasma_frequency_eV": 1.64, "rms_fermi_velocity_1e5_m_per_s": 2.61, "resistivity_times_mean_free_path_1e-16_ohm_m2": 52.4, "lowest_plasma_frequency_eV": 1.64, "highest_plasma_frequency_eV": 1.65, "resistivity_times_mean_free_path_along_best_axis_1e-16_ohm_m2": 51.9, "resistivity_times_mean_free_path_along_worst_axis_1e-16_ohm_m2": 53.4}, "structure": {"cell": {"a": 9.424, "c": 9.438}, "sites": [["Ca", "8g", 0.0729, 0.1736, 0.3004], ["Ca", "8g", 0.0758, 0.3226, 0.9436], ["Sb", "2a", 0, 0, 0], ["Sb", "8g", 0.1275, 0.2511, 0.622], ["Te", "2c", 0, 0.5, 0.25]], "relaxed_in": "r²SCAN+rVV10", "starting_structure": "a calculated one from the Alexandria database"}, "ground_state": {"method": "r²SCAN+rVV10", "program": "dft", "energy_above_hull_meV_per_atom": 12, "magnetic_order": "none"}, "notes_on_the_results": {"notes": ["The plasma frequency is 1.64 eV in the ab plane and 1.65 along c, with a root mean square of 1.64. On their own k-mesh, these sums have 0.45 states per eV and atom at the Fermi level.", "The resistivity times λ is 51.9 × 10⁻¹⁶ Ω m² in the ab plane and 53.4 along c, with a harmonic mean of 52.4.", "The remaining notes are on the crystal's structure and ground state.", "The ground state's Fermi level lies about 0.5 eV below a gap of about 1.4 eV, with 1 hole between them for every 14 atoms."]}, "run_times": {"this_property": ["r²SCAN+rVV10 single point with band energies, 3 runs (14 atoms, 108 k-points): from 25 s (bands at 32 k-points) to 84 s (bands at 320 k-points) on 16 vCPUs (AMD EPYC), summing to 2.3 min.", "BoltzTraP2, band interpolation and Boltzmann transport, 2 runs (14 atoms): 2 s (4 bands, 32 irreducible k-points) and 2 s (5 bands, 75 irreducible k-points) on 4 vCPUs (Intel Xeon).", "Together these used 37 vCPU-minutes."]}}